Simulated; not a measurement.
{"formula": "VCo3", "space_group": "P6_3/mmc", "property": "relaxed structure and ground state", "method": {"name": "PBE", "program": "VASP 6.6.1", "in_general": "The crystal is relaxed with density functional theory in VASP, a plane-wave PAW code, using PBE, a GGA functional, with spin. DFT starts from a learned potential's guess (PET-MAD or PET-OMat) where that lies near the starting structure, and from the starting structure too where the guess goes far. A few collinear magnetic orders are tried wherever a moment survives, and the relaxation keeps the starting symmetry unless such an order lowers it. All this is at 0 K, for perfectly ordered crystals, without zero-point energy, spin–orbit coupling, a Hubbard U or long-range dispersion forces. VASP gives the energies, forces and stresses, and our own optimiser moves the atoms and the cell, with the stress corrected for the finite cutoff."}, "values": {"volume_Å3_per_atom": 10.83, "density_g_per_cm3": 8.73, "formation_energy_eV_per_atom": -0.182, "band_gap_eV": 0.0, "magnetic_order": "none"}, "structure": {"cell": {"a": 4.976, "c": 12.127}, "sites": [["V", "2b", 0, 0, 0.25], ["V", "4f", "1/3", "2/3", 0.0892], ["Co", "6h", 0.5045, 0.009, 0.25], ["Co", "12k", 0.1661, 0.3322, 0.5826]], "relaxed_in": "PBE", "starting_structure": "a calculated one from the Materials Project", "before_relaxation": {"space_group": "P6_3/mmc", "cell": {"a": 4.924, "c": 12.012}, "sites": [["V", "2b", 0, 0, 0.25], ["V", "4f", "1/3", "2/3", 0.089], ["Co", "6h", 0.5047, 0.0094, 0.25], ["Co", "12k", 0.1662, 0.3324, 0.5825]]}}, "notes_on_the_results": {"notes": ["Relaxed VCo₃: space group P6_3/mmc, 24 atoms in the primitive cell, 10.83 Å³ per atom, 8.73 g/cm³", "Neighbours: V1 has 12 Co (6 at 2.48 and 6 at 2.49 Å) [anticuboctahedron]. V2 has 12 Co (3 at 2.45, 6 at 2.49 and 3 at 2.53 Å) [cuboctahedron]. Co1 has 8 Co (2 at 2.42, 4 at 2.48 and 2 at 2.56 Å) and 4 V (2 at 2.45 and 2 at 2.49 Å) [anticuboctahedron]. Co2 has 8 Co (2 at 2.46, 4 at 2.48 and 2 at 2.50 Å) and 4 V (1 at 2.48, 2 at 2.49 and 1 at 2.53 Å) [cuboctahedron]. The shortest V–V distance is 3.47 Å.", "Formation energy: −0.182 eV per atom, from bcc V (space group Im-3m) and ferromagnetic hcp Co (space group P6_3/mmc).", "Magnetism: no moments. No lower state came from starting with parallel or opposed spins.", "Band gap (PBE): none, so it is a metal. The density of states at the Fermi level, averaged over about 0.1 eV, is 0.72 per eV per atom."]}, "run_times": {"this_calculation": ["VASP, PBE single point, 11 runs: from 3.2 min (24 atoms, 147 k-points, light settings) to 1.8 h (48 atoms, 72 k-points, spin-polarised, light settings) on 32 vCPUs, summing to 4.1 h.", "The learned potential PET-OMat, finite-difference Hessian to precondition DFT's relaxation (24 atoms): 10 s on 4 vCPUs (Intel Xeon).", "VASP, PBE relaxation (24 atoms, 108 k-points, 3 steps): 13 min on 32 vCPUs (AMD EPYC).", "VASP, PBE single point with band energies (24 atoms, 256 k-points, bands at 72 k-points): 32 min on 32 vCPUs (AMD EPYC).", "Together these used 156 vCPU-hours."]}}